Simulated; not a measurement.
{"formula": "La8ZnAl2", "space_group": "Immm", "property": "Bader charges", "method": {"name": "r²SCAN, with Bader's analysis of the density", "program": "our DFT code", "known_error": "In our tests on over 100 crystals, our DFT code's and VASP's mean charges of an element differed by 0.01 e in the median, and by about 0.3 e at most, in perchlorates, where our DFT code's match a calculation with all the electrons."}, "notes": ["Sites are numbered by element in the order of the structure's list, and are given only where an element's atoms differ by 0.05 e or more.", "A Bader charge is not an oxidation state: in a salt it's usually smaller, and in an alloy it also counts how the atoms share the space.", "Our own script averages the atoms' charges, and gives any maximum of the density on a bond between two like atoms of a non-metal or metalloid to those atoms.", "Electrons between the atoms, as in an electride, count as an atom's unless the density has a maximum there."], "structure": {"cell": {"a": 5.146, "b": 8.902, "c": 14.924}, "sites": [["La", "4g", 0, 0.3371, 0], ["La", "4i", 0, 0, 0.1431], ["La", "8l", 0, 0.2229, 0.3485], ["Zn", "2b", 0, 0.5, 0.5], ["Al", "4j", 0.5, 0, 0.3007]], "relaxed_in": "r²SCAN", "starting_structure": "a calculated one from the Alexandria database"}, "values": {"mean_charges_e": {"La": 0.58, "Zn": -1.45, "Al": -1.57}, "charges_of_unlike_sites_e": {"La1": 0.24, "La2": 0.62, "La3": 0.72}, "mean_basin_volumes_Å3": {"La": 30.3, "Zn": 31.9, "Al": 33.6}}, "ground_state": {"method": "r²SCAN", "program": "our DFT code", "energy_above_hull_meV_per_atom": 84, "magnetic_order": "none"}, "run_times": {"this_property": ["Our DFT code, r²SCAN single point with Bader charges (11 atoms, 300 k-points): 10 s on 16 vCPUs (AMD EPYC)."]}}